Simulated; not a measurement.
{"material": "amorphous SiO₂/largely crystalline HfO₂ with an oxide layer of 50% Be and 50% Ce", "family": "dipole layers between amorphous silica and largely crystalline hafnia", "design": {"dopant": "Be", "codopant": "Ce", "share": 50}, "added_cations_1e14_per_cm2": {"Be": 3.63, "Ce": 3.63}, "method": "Learned potentials made this structure. NEP89 quenched the two films, and PET-MAD relaxed them, and then, with every mass set to 25 u, melted the middle of the stack at 5000 K, held it at 3200 K for 4.5 ps, cooled it to 1400 K in 9 ps and then to 100 K, and relaxed it. r²SCAN at 500 eV (PAW, Γ point, dipole correction) then relaxed it for up to 12 steps, towards 0.12 eV/Å. Atoms tagged 0 stayed where the potentials put them, and those tagged 2 moved as one body. The undoped stacks' and crystalline oxides' values were calculated beforehand in the DFT code, with the same PAW files. A threshold shift is the vacuum step of a blank, which is the same stack with a layer of HfO₂, less this stack's.", "check_against_measurements": "This method missed its check: for six elements, differences between mean shifts were 0.32 V off, where 0.25 was allowed and predicting no change gives 0.44. That supports a large change's direction, and not its size. The other quantities are unchecked. No measured shift was compared for Be. No measured shift was compared for Ce.", "limits": "There is no silicon channel, gate metal or fixed charge, and the layer was put at the interface by hand. The potentials have no explicit long-range electrostatics. PET-MAD's energies favour large dipoles more than r²SCAN's do, so it probably exaggerates differences between layers. The slab's free faces can set its gap. The melt's height is fixed by an assumed volume for each oxide, which the added thickness mostly repeats.", "note": "This is one small glass. Its step scatters from glass to glass by 0.6 to 1.2 V, depending on the layer, so only the mean of many is a prediction. A state's shares are as the DFT code divides it among the atoms, and another division would give other shares.", "zero_of_the_shifts": "The blank only adds HfO₂ to HfO₂, which should shift nothing, yet its vacuum step lies 0.26 ± 0.05 V from that of the stack with no layer, for an unknown cause. So the zero of these shifts is unsure by about that much, and those from the blank were mostly more negative than the measured ones.", "threshold_shift_of_all_cells_V": {"mean": -0.338, "standard_error": 0.061, "cells": 125, "mean_from_the_stack_with_no_layer": -0.088}, "r2SCAN": {"vacuum_step_hafnia_less_silica_eV": -0.464, "slab_gap_eV": 1.091, "highest_filled_state_shares": {"Si": 0.0, "O": 0.95, "Hf": 0.05, "Ce": 0.0, "Be": 0.0}, "lowest_empty_state_shares": {"Si": 0.0, "O": 0.03, "Hf": 0.0, "Ce": 0.96, "Be": 0.0}, "threshold_shift_V": -0.928, "largest_force_left_eV_per_angstrom": 0.098, "dopants": {"Be": {"effective_coordination_number": 2.93, "oxygen_bond_angstrom": 1.56, "share_of_its_oxygens_on_Si": 0.64, "share_of_its_oxygens_on_Hf": 0.27}, "Ce": {"effective_coordination_number": 4.18, "oxygen_bond_angstrom": 2.19, "share_of_its_oxygens_on_Si": 0.29, "share_of_its_oxygens_on_Hf": 0.65}}, "Si_O_Si_bridges": 42, "oxygens_on_one_Si": 12, "O_O_bonds": 0}, "structure_from_the_learned_potentials": {"cell_angstrom": [10.5, 10.5, 28.0], "elements": "Si O O O O O O O O O Si Si O Si O O O O O Si O O Si Si Si O O Si O O O O O Si Si Si Si O O O Si O Si O O Si O Si O O O O O O O Si Si O O Si O Si Si O O Si O O O O O Si Hf Hf O Hf Hf O O O Hf O Hf O O O O O O O O O O O Hf Hf O O O O O O O O O O O Hf O O O Hf O Hf Hf O Hf O O Hf O Hf Hf O O Hf O O Hf O O Hf Hf O Hf O O O Hf O Hf O O Hf O Ce O O O O O Be O O O Ce Be O Be Ce Be O Ce O", "tags": "01001000000011111010000110011010001111010101011010101011001001100001111011121212221222222221112211222112122112121211121212221112211121211112122111111111111111111111", "positions_angstrom": [[1.001, 0.464, 6.004], [0.694, 8.981, 9.584], [0.733, 9.462, 5.378], [10.414, 1.648, 5.663], [4.221, 8.634, 12.268], [9.079, 9.995, 8.342], [3.467, 5.588, 7.217], [7.79, 6.24, 5.016], [2.524, 7.428, 5.391], [0.857, 7.606, 7.329], [3.625, 1.691, 6.468], [9.263, 5.832, 5.599], [8.054, 1.312, 12.339], [3.714, 9.919, 11.431], [5.987, 2.758, 11.887], [8.083, 3.98, 12.019], [5.598, 3.475, 14.43], [1.061, 4.887, 7.566], [3.465, 3.206, 11.751], [0.24, 6.236, 7.959], [2.949, 3.075, 6.955], [9.174, 3.035, 7.696], [0.988, 7.881, 5.727], [8.274, 5.328, 11.104], [2.885, 4.546, 10.997], [4.939, 6.402, 5.068], [7.831, 2.153, 5.638], [0.652, 0.356, 11.654], [0.349, 6.452, 9.528], [4.55, 7.909, 7.149], [4.796, 1.924, 9.761], [6.599, 3.22, 7.696], [0.977, 0.293, 7.61], [2.572, 4.368, 7.829], [7.579, 2.554, 11.479], [0.094, 10.292, 8.889], [0.574, 6.069, 12.411], [7.447, 8.959, 10.178], [10.41, 6.859, 5.007], [3.074, 7.869, 14.684], [3.802, 6.824, 6.184], [7.782, 2.313, 9.901], [9.294, 2.764, 6.072], [8.166, 4.783, 9.527], [5.089, 1.95, 5.8], [4.371, 8.371, 13.898], [2.776, 4.184, 9.419], [7.906, 3.385, 8.673], [5.14, 1.512, 15.811], [3.947, 0.714, 7.702], [4.417, 0.759, 12.131], [9.305, 6.053, 7.223], [0.174, 0.845, 10.144], [6.349, 5.993, 7.178], [0.909, 1.6, 12.645], [4.598, 2.161, 11.327], [7.565, 9.588, 8.672], [6.233, 4.165, 5.242], [4.642, 8.534, 16.78], [6.339, 5.727, 5.572], [6.504, 0.295, 8.446], [4.954, 0.53, 8.925], [1.317, 7.626, 10.175], [2.498, 0.951, 5.557], [7.126, 8.416, 7.653], [6.422, 2.822, 6.109], [9.533, 4.225, 5.347], [7.092, 6.385, 11.399], [5.568, 7.192, 9.482], [1.534, 4.891, 11.765], [4.368, 9.892, 9.938], [5.906, 7.376, 7.884], [2.092, 3.388, 18.724], [8.751, 3.42, 18.716], [9.057, 4.529, 17.146], [8.89, 7.045, 22.565], [5.416, 5.431, 18.799], [1.886, 8.3, 20.98], [1.908, 6.878, 17.055], [1.889, 0.325, 21.175], [3.638, 9.712, 21.464], [5.388, 8.3, 20.982], [3.67, 6.698, 16.259], [0.142, 5.896, 22.988], [3.638, 3.089, 22.935], [8.889, 5.573, 21.179], [0.139, 8.335, 22.937], [5.387, 3.049, 20.979], [7.134, 3.088, 22.934], [7.138, 8.338, 22.94], [3.64, 0.649, 22.989], [9.218, 1.491, 18.109], [3.699, 4.491, 19.423], [2.716, 1.645, 15.384], [3.639, 4.46, 21.464], [0.139, 9.71, 21.467], [2.206, 4.15, 16.855], [4.045, 6.975, 18.63], [0.139, 3.087, 22.933], [7.138, 0.648, 22.993], [1.889, 3.05, 20.979], [5.312, 0.179, 17.936], [0.175, 4.045, 19.285], [3.639, 5.898, 22.991], [7.2, 9.582, 19.314], [8.888, 8.3, 20.982], [5.39, 0.324, 21.175], [7.513, 0.437, 17.772], [3.657, 5.132, 14.747], [5.388, 5.574, 21.175], [9.62, 5.905, 11.714], [7.138, 9.71, 21.469], [3.497, 9.375, 19.408], [1.89, 7.045, 22.562], [3.864, 10.437, 16.413], [0.519, 6.071, 13.999], [3.997, 3.352, 15.984], [8.888, 0.324, 21.179], [6.803, 7.119, 18.637], [5.389, 1.795, 22.562], [2.844, 7.415, 9.771], [8.888, 1.796, 22.564], [5.388, 7.045, 22.565], [7.137, 5.899, 22.989], [2.055, 9.623, 17.22], [0.903, 1.799, 14.606], [9.175, 7.232, 15.733], [0.139, 0.648, 22.989], [1.89, 1.797, 22.562], [4.988, 5.052, 16.909], [3.987, 2.474, 17.864], [0.324, 0.208, 17.661], [7.137, 4.461, 21.464], [0.304, 9.524, 19.314], [0.14, 4.461, 21.463], [1.44, 1.636, 18.237], [7.172, 4.548, 19.382], [7.581, 9.649, 13.425], [5.269, 8.664, 18.78], [1.891, 5.575, 21.172], [8.751, 7.934, 18.881], [3.635, 8.339, 22.934], [8.888, 3.05, 20.98], [1.846, 8.113, 18.75], [10.493, 0.293, 15.562], [0.169, 5.366, 16.075], [1.14, 7.466, 11.78], [9.995, 9.933, 12.327], [2.132, 10.128, 11.497], [4.096, 5.627, 11.22], [8.992, 9.352, 17.435], [5.296, 1.803, 18.263], [0.115, 3.463, 15.032], [6.797, 2.22, 18.305], [4.681, 9.864, 14.536], [6.296, 0.964, 14.158], [8.518, 10.308, 12.375], [10.475, 7.064, 18.757], [4.158, 6.82, 10.165], [8.998, 9.007, 15.016], [6.777, 7.609, 10.495], [7.508, 0.244, 15.783], [5.293, 5.159, 13.325], [5.489, 7.202, 14.102]]}, "structure_after_r2SCAN": {"cell_angstrom": [10.5, 10.5, 28.0], "elements": "Si O O O O O O O O O Si Si O Si O O O O O Si O O Si Si Si O O Si O O O O O Si Si Si Si O O O Si O Si O O Si O Si O O O O O O O Si Si O O Si O Si Si O O Si O O O O O Si Hf Hf O Hf Hf O O O Hf O Hf O O O O O O O O O O O Hf Hf O O O O O O O O O O O Hf O O O Hf O Hf Hf O Hf O O Hf O Hf Hf O O Hf O O Hf O O Hf Hf O Hf O O O Hf O Hf O O Hf O Ce O O O O O Be O O O Ce Be O Be Ce Be O Ce O", "tags": "01001000000011111010000110011010001111010101011010101011001001100001111011121212221222222221112211222112122112121211121212221112211121211112122111111111111111111111", "positions_angstrom": [[1.001, 0.464, 6.004], [0.702, 8.971, 9.57], [0.733, 9.462, 5.378], [10.414, 1.648, 5.663], [4.298, 8.588, 12.181], [9.079, 9.995, 8.342], [3.467, 5.588, 7.217], [7.79, 6.24, 5.016], [2.524, 7.428, 5.391], [0.857, 7.606, 7.329], [3.625, 1.691, 6.468], [9.263, 5.832, 5.599], [8.153, 1.258, 12.256], [3.763, 9.891, 11.389], [6.059, 2.69, 11.83], [8.128, 3.948, 11.988], [5.765, 3.38, 14.291], [1.061, 4.887, 7.566], [3.536, 3.199, 11.744], [0.24, 6.236, 7.959], [2.949, 3.075, 6.955], [9.174, 3.035, 7.696], [0.988, 7.881, 5.727], [8.334, 5.309, 11.087], [2.95, 4.533, 10.985], [4.939, 6.402, 5.068], [7.831, 2.153, 5.638], [0.717, 0.342, 11.614], [0.34, 6.456, 9.526], [4.55, 7.909, 7.149], [4.796, 1.923, 9.737], [6.599, 3.22, 7.696], [0.977, 0.293, 7.61], [2.572, 4.368, 7.829], [7.646, 2.515, 11.439], [0.098, 10.281, 8.88], [0.644, 6.05, 12.389], [7.466, 8.955, 10.176], [10.41, 6.859, 5.007], [3.19, 7.776, 14.592], [3.802, 6.824, 6.184], [7.824, 2.287, 9.864], [9.294, 2.764, 6.072], [8.183, 4.778, 9.516], [5.089, 1.95, 5.8], [4.461, 8.326, 13.811], [2.804, 4.17, 9.411], [7.906, 3.385, 8.673], [5.41, 1.427, 15.71], [3.947, 0.714, 7.702], [4.458, 0.727, 12.094], [9.305, 6.053, 7.223], [0.2, 0.838, 10.124], [6.349, 5.993, 7.178], [0.997, 1.607, 12.564], [4.644, 2.136, 11.308], [7.565, 9.588, 8.672], [6.233, 4.165, 5.242], [4.869, 8.491, 16.619], [6.339, 5.727, 5.572], [6.504, 0.295, 8.446], [4.96, 0.53, 8.909], [1.338, 7.619, 10.152], [2.498, 0.951, 5.557], [7.126, 8.416, 7.653], [6.422, 2.822, 6.109], [9.533, 4.225, 5.347], [7.155, 6.37, 11.382], [5.59, 7.191, 9.485], [1.592, 4.874, 11.74], [4.403, 9.867, 9.897], [5.906, 7.376, 7.884], [2.352, 3.284, 18.565], [8.996, 3.327, 18.545], [9.195, 4.467, 16.978], [9.16, 6.942, 22.368], [5.694, 5.335, 18.621], [2.156, 8.197, 20.784], [2.181, 6.775, 16.942], [2.159, 0.222, 20.979], [3.909, 9.609, 21.268], [5.658, 8.197, 20.786], [3.94, 6.63, 16.148], [0.412, 5.793, 22.792], [3.909, 2.986, 22.739], [9.159, 5.47, 20.982], [0.409, 8.232, 22.741], [5.657, 2.946, 20.783], [7.405, 2.985, 22.738], [7.408, 8.235, 22.744], [3.91, 0.546, 22.792], [9.477, 1.413, 17.933], [3.972, 4.397, 19.221], [2.974, 1.593, 15.23], [3.909, 4.358, 21.268], [0.409, 9.607, 21.27], [2.499, 4.082, 16.715], [4.349, 6.881, 18.422], [0.41, 2.984, 22.737], [7.408, 0.545, 22.797], [2.159, 2.947, 20.783], [5.599, 0.094, 17.801], [0.437, 3.96, 19.05], [3.91, 5.795, 22.795], [7.488, 9.491, 19.124], [9.158, 8.197, 20.786], [5.661, 0.221, 20.978], [7.776, 0.365, 17.596], [3.858, 5.061, 14.596], [5.658, 5.472, 20.979], [9.673, 5.869, 11.726], [7.408, 9.608, 21.272], [3.76, 9.289, 19.195], [2.16, 6.942, 22.366], [4.057, 10.397, 16.365], [0.614, 6.062, 13.97], [4.242, 3.267, 15.861], [9.158, 0.221, 20.983], [7.071, 7.04, 18.436], [5.66, 1.692, 22.366], [2.857, 7.391, 9.734], [9.159, 1.693, 22.368], [5.658, 6.942, 22.368], [7.407, 5.796, 22.792], [2.263, 9.51, 17.044], [1.14, 1.776, 14.519], [9.304, 7.2, 15.651], [0.41, 0.545, 22.793], [2.16, 1.694, 22.366], [5.266, 4.963, 16.724], [4.239, 2.321, 17.714], [0.559, 0.122, 17.496], [7.407, 4.358, 21.268], [0.538, 9.415, 19.127], [0.41, 4.358, 21.267], [1.718, 1.537, 18.002], [7.442, 4.47, 19.201], [7.676, 9.545, 13.309], [5.548, 8.58, 18.61], [2.162, 5.472, 20.976], [8.994, 7.857, 18.678], [3.905, 8.236, 22.738], [9.158, 2.947, 20.784], [2.084, 8.034, 18.582], [10.742, 0.239, 15.406], [0.372, 5.332, 16.065], [1.179, 7.456, 11.758], [10.084, 9.899, 12.3], [2.184, 10.093, 11.456], [4.153, 5.618, 11.192], [9.244, 9.302, 17.237], [5.572, 1.707, 18.145], [0.369, 3.418, 15.033], [7.061, 2.141, 18.164], [4.765, 9.823, 14.431], [6.448, 0.838, 14.045], [8.596, 10.246, 12.291], [10.697, 6.962, 18.498], [4.176, 6.826, 10.167], [9.244, 8.958, 14.86], [6.803, 7.6, 10.494], [7.79, 0.198, 15.602], [5.48, 5.116, 13.264], [5.6, 7.173, 14.021]]}, "run_times": ["melt and quench of 2 cells with the learned potential PET-MAD, 64 runs (164 atoms): 2,115 to 5,025 s each on 4 vCPUs (AMD EPYC, Intel Xeon).", "r²SCAN relaxation, 128 runs (164 atoms): 393 to 2,494 s each on 16 vCPUs (AMD EPYC, Intel Xeon).", "HSE06 single point, 4 runs (164 atoms): 397 to 763 s each on 16 vCPUs (AMD EPYC)."]}